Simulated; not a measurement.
{"formula": "La2MgZnSe5", "space_group": "Cmc2_1", "property": "surface energy and band edges", "of": {"face": "(0 1 0)", "termination": "Se, with Se at 0.91 Å beneath it as cut"}, "method": {"name": "r²SCAN on a slab, with HSE06 for the band edges that are marked so", "program": "dft", "known_error": "In our tests on ten faces, ionisation energies were on average 0.4 eV off in HSE06 and 0.8 in r²SCAN, and up to 1.1 and 1.7 too low (MgO), and seven faces' affinities 0.3 and 0.4 eV off on average, and up to 0.9 and 1.2; the surface energy is untested."}, "notes": ["The cut isn't flat, but goes round some atoms.", "The cut breaks 12.0 La–Se (3.08 to 3.28 Å) bonds per nm², for the two new faces together.", "The slab is bare and stoichiometric. A learned potential (PET-OMat) chose its cut and starting positions, from which r²SCAN relaxed it, with its middle held. A reconstruction may have been missed.", "The remaining notes are on the crystal's structure and ground state.", "The gap in r²SCAN is typically 20 to 30% too narrow, by our tests."], "values": {"surface_energy_J_per_m2": 0.51, "ionisation_energy_eV": 5.94, "electron_affinity_eV": 4.56, "ionisation_energy_hse06_eV": 6.2, "electron_affinity_hse06_eV": 4.48, "gap_at_face_eV": 1.37, "tensile_surface_stress_averaged_over_directions_N_per_m": 0.8, "outer_atoms_move_out_from_slab_middle_A": {"Se": -0.08}}, "structure": {"cell": {"a": 4.119, "b": 17.619, "c": 12.137}, "sites": [["La", "4a", 0, 0.1149, 0], ["La", "4a", 0, 0.1319, 0.3837], ["Mg", "4a", 0, 0.2036, 0.6749], ["Zn", "4a", 0, 0.4423, 0.2339], ["Se", "4a", 0, 0.0483, 0.63], ["Se", "4a", 0, 0.2882, 0.0246], ["Se", "4a", 0, 0.3115, 0.33], ["Se", "4a", 0, 0.3544, 0.6871], ["Se", "4a", 0, 0.4969, 0.9118]], "relaxed_in": "r²SCAN", "starting_structure": "a calculated one from the Alexandria database", "slab": {"atoms": 54, "thickness_A": 26.4, "surface_cell": {"a": 4.12, "b": 12.14, "gamma": 90.0}}}, "ground_state": {"method": "r²SCAN", "program": "dft", "energy_above_hull_meV_per_atom": 17, "magnetic_order": "none"}, "notes_on_the_results": {"notes": ["Another cut of this face gives 0.44 J/m²."]}, "run_times": {"this_property": ["The learned potential PET-OMat, first guess at the structure, which DFT may not use (18 atoms): 10 s on 4 vCPUs (AMD EPYC).", "The learned potential PET-OMat, screening and relaxations of candidate slabs, 4 runs (at most 128 atoms): from 46 s (1 face) to 5.8 min (14 faces) on 16 vCPUs (AMD EPYC), summing to 9.3 min.", "r²SCAN relaxation in a fixed cell, 6 runs (cell with vacuum): from 26 s (36 atoms, 8 k-points, 4 steps) to 5.1 min (144 atoms, 4 k-points, 8 steps) on 16 vCPUs (Intel Xeon), summing to 10 min.", "r²SCAN single point, 8 runs: from 42 s (36 atoms, 3 k-points, cell with vacuum) to 2.2 min (36 atoms, 10 k-points, cell with vacuum) on 4 vCPUs (Intel Xeon), summing to 11 min.", "r²SCAN single point, 21 runs: from 20 s (36 atoms, 18 k-points) to 21 min (108 atoms, 28 k-points, cell with vacuum) on 16 vCPUs (Intel Xeon), summing to 90 min.", "r²SCAN single point with band energies, 3 runs (cell with vacuum): from 2.0 min (54 atoms, 10 k-points, bands at 21 k-points) to 14 min (144 atoms, 6 k-points, bands at 12 k-points) on 16 vCPUs (Intel Xeon), summing to 20 min.", "r²SCAN single point with band energies, 2 runs (18 atoms, bands at 1 k-point): 37 s (20 k-points) and 71 s (60 k-points) on 4 vCPUs (Intel Xeon).", "HSE06 single point with band energies (18 atoms, 60 k-points, bands at 1 k-point): 58 s on 32 vCPUs (Intel Xeon).", "HSE06 single point, 3 runs (cell with vacuum): from 89 s (36 atoms, 3 k-points) to 8.8 min (90 atoms, 2 k-points) on 16 vCPUs (Intel Xeon), summing to 12 min.", "Together these used 39 vCPU-hours.", "These runs were for 8 cuts of its faces together."]}}